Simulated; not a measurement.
{"formula": "In2PaNbO8", "space_group": "Cmmm", "property": "band gap", "method": {"name": "HSE06, without phonons or spin–orbit coupling, but for the values that name the coupling", "program": "dft", "known_error": "In our three tests on gaps that end in an empty f level, HSE06 without spin–orbit coupling lay 0 to 1.1 eV above the measured optical gap."}, "notes": ["The change that spin–orbit coupling makes to the gap is from HSE06 made self-consistent with it.", "Coordinates of k are in the reciprocal axes of the conventional cell.", "The remaining notes are on the crystal's structure and ground state.", "Few compounds of Pa have been made, so a missing competing phase is likelier than usual."], "structure": {"cell": {"a": 6.847, "b": 6.957, "c": 6.664}, "sites": [["In", "4k", 0, 0, 0.2606], ["Pa", "2b", 0.5, 0, 0], ["Nb", "2c", 0.5, 0, 0.5], ["O", "4g", 0.1934, 0, 0], ["O", "4h", 0.211, 0, 0.5], ["O", "8n", 0, 0.3139, 0.2702]], "relaxed_in": "r²SCAN", "starting_structure": "a calculated one from the Alexandria database"}, "values": {"band_gap_eV": 4.2, "gap_type": "direct", "valence_top_at": "Γ", "conduction_bottom_at": "Γ", "least_direct_gap_eV": 4.2, "band_gap_with_spin_orbit_eV": 4.07, "least_direct_gap_with_spin_orbit_eV": 4.07}, "ground_state": {"method": "r²SCAN", "program": "dft", "energy_above_hull_meV_per_atom": 32, "band_gap_eV": 3.16, "band_gap_with_spin_orbit_eV": 3.05, "magnetic_order": "none"}, "notes_on_the_results": {"notes": ["The valence bands are as high at a point near k = (0, 0.18, 0.03), to within 0.01 eV."]}, "run_times": {"this_property": ["HSE06 single point with band energies, 2 runs (12 atoms, 32 k-points): 13 s (bands at 1 k-point) and 36 s (bands at 2 k-points) on 16 vCPUs.", "HSE06+SOC single point with band energies (12 atoms, 32 k-points, bands at 1 k-point): 68 s on 16 vCPUs (AMD EPYC).", "Together these used 31 vCPU-minutes."]}}